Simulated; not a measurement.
{"formula": "Sr3US7", "space_group": "Imm2", "property": "electric field gradients and quadrupole couplings", "method": {"name": "r²SCAN+rVV10", "program": "dft", "known_error": "In our tests on 74 crystals, none a known magnet or with a U, 83 quadrupole couplings lay typically 10% from the measured ones, but small ones can be far off, and in four salts with nearly degenerate d orbitals Fe's Mössbauer splittings were mostly 1.6 to 3 times too large."}, "notes": ["The gradients are for atoms at rest. Vzz is the tensor's principal value of largest size. A coupling is the size of eQVzz/h, for the isotope's tabulated quadrupole moment Q (Stone, IAEA, INDC(NDS)-0833, 2021). A site's number counts its element's sites in the structure's order.", "Spin–orbit coupling is left out, which can move the gradients at and beside U. In our tests it moved some heavy elements' by next to nothing, and Bi's in Bi₂Se₃ by over half.", "The gradients are those of the magnetic state, whose order, uneven filling of the orbitals or slight distortion can give a site a gradient or an asymmetry that the structure's symmetry forbids. Where it makes a site's atoms differ, the largest is given. An NQR line leaves out the hyperfine field of that order, which would split it.", "The remaining notes are on the crystal's structure and ground state.", "A partly filled 5f shell has several states in r²SCAN, and a calculation can end in one that is up to 0.1 eV per atom above the lowest, with another gap and another ranking of the magnetic orders.", "The ground state's moments on uranium are the spins alone, without the orbital moments that spin–orbit coupling brings. The real moments on uranium, and their order, may be quite different, or they may vanish.", "r²SCAN puts the filled 5f levels of uranium too high and the empty ones too low, so the real gap may be much wider than r²SCAN's.", "The ground state's two gaps alone don't show whether spin–orbit coupling has inverted the bands.", "With spin–orbit coupling a gap in r²SCAN+rVV10 is usually too narrow, unless the bands are inverted, so it needn't be nearer the real one than the gap without.", "r²SCAN+rVV10 can choose the wrong magnetic order, or give one to a crystal that really has none."], "caution": "Some of these results are doubtful; see the notes after them.", "values": {"sites": {"Sr1": {"Vzz_1e21_V_per_m2": 0.83, "asymmetry": 0.47, "isotope": "87Sr", "quadrupole_coupling_size_MHz": 6.09, "highest_NQR_line_MHz": 0.995}, "Sr2": {"Vzz_1e21_V_per_m2": 2.61, "asymmetry": 0.56, "isotope": "87Sr", "quadrupole_coupling_size_MHz": 19.3, "highest_NQR_line_MHz": 3.13}, "U": {"Vzz_1e21_V_per_m2": null}, "S1": {"Vzz_1e21_V_per_m2": -0.46, "asymmetry": 0.89, "Vzz_axis": "along c (towards a neighbouring Sr)", "isotope": "33S", "quadrupole_coupling_size_MHz": 0.777, "highest_NQR_line_MHz": 0.437}, "S2": {"Vzz_1e21_V_per_m2": 26.2, "asymmetry": 0.14, "Vzz_axis": "towards a neighbouring S", "isotope": "33S", "quadrupole_coupling_size_MHz": 43.9, "highest_NQR_line_MHz": 22.0}, "S3": {"Vzz_1e21_V_per_m2": -1.29, "asymmetry": 0.09, "Vzz_axis": "at 60° to its shortest bond (to U)", "isotope": "33S", "quadrupole_coupling_size_MHz": 2.17, "highest_NQR_line_MHz": 1.08}, "S4": {"Vzz_1e21_V_per_m2": 25.5, "asymmetry": 0.11, "Vzz_axis": "along b (towards a neighbouring S)", "isotope": "33S", "quadrupole_coupling_size_MHz": 42.8, "highest_NQR_line_MHz": 21.5}}}, "structure": {"cell": {"a": 5.434, "b": 11.473, "c": 8.77}, "sites": [["Sr", "2a", 0, 0, 0], ["Sr", "4d", 0, 0.2601, 0.2956], ["U", "2b", 0, 0.5, 0.9099], ["S", "2a", 0, 0, 0.3456], ["S", "4c", 0.3073, 0, 0.7075], ["S", "4d", 0, 0.2649, 0.9484], ["S", "4d", 0, 0.4089, 0.6031]], "relaxed_in": "r²SCAN+rVV10", "starting_structure": "a calculated one, made by putting other elements into a structure from the Materials Project or the Crystallography Open Database and relaxing it with the learned potential PET-OMat"}, "ground_state": {"method": "r²SCAN+rVV10", "program": "dft", "energy_above_hull_meV_per_atom": 12, "magnetic_order": "ferromagnetic", "kind_of_order_is_decided_in_this_method": false}, "notes_on_the_results": {"notes": ["In 10²¹ V/m², Vzz comes out as +21.2 (asymmetry 0.47) at U. That isn't given as a value, since the f shell may be partly filled, and this calculation can't be relied on for which of its orbitals are filled.", "By Löwdin's projections, S2's p orbital along the axis of Vzz holds 1.04 electrons, and the two across it 1.67 each on average; S3's p orbital along the axis of Vzz holds 1.61 electrons, and the two across it 1.57 each on average; S4's p orbital along the axis of Vzz holds 1.05 electrons, and the two across it 1.67 each on average. These counts move charge from anions to cations, so they compare only between sites with like neighbours, and to about 0.03 electron. In our tests such counts followed large changes of a gradient, but not always those of about 10%.", "Where the asymmetry is near 1, Vzz's sign and axis say little.", "The remaining notes are on the crystal's structure and ground state.", "The magnetic order is undecided, since the lowest states are too close to rank with confidence."]}, "run_times": {"this_property": ["r²SCAN+rVV10 single point with electric field gradients (11 atoms, 192 k-points, spin-polarised): 21 s on 16 vCPUs (AMD EPYC).", "r²SCAN+rVV10 single point (11 atoms, 192 k-points, spin-polarised): 24 s on 16 vCPUs (AMD EPYC).", "Together these used 12 vCPU-minutes."]}}